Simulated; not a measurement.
{"formula": "Y2Zr4Al3C3", "space_group": "C2/c", "property": "Bader charges", "method": {"name": "r²SCAN, with Bader's analysis of the density", "program": "our DFT code", "known_error": "In our tests on over 100 crystals, our DFT code's and VASP's mean charges of an element differed by 0.01 e in the median, and by about 0.3 e at most, in perchlorates, where our DFT code's match a calculation with all the electrons."}, "notes": ["A Bader charge is not an oxidation state: in a salt it's usually smaller, and in an alloy it also counts how the atoms share the space.", "Our own script averages the atoms' charges, and gives any maximum of the density on a bond between two like atoms of a non-metal or metalloid to those atoms.", "Electrons between the atoms, as in an electride, count as an atom's unless the density has a maximum there."], "values": {"mean_charges_e": {"Y": 1.69, "Zr": 1.55, "Al": -1.05, "C": -2.15}, "mean_basin_volumes_Å3": {"Y": 16.3, "Zr": 14.5, "Al": 26.9, "C": 15.8}}, "structure": {"cell": {"a": 10.126, "b": 5.856, "c": 15.142, "beta": 103.22}, "sites": [["Y", "8f", 0.0448, 0.0823, 0.8907], ["Zr", "8f", 0.1103, 0.4096, 0.0815], ["Zr", "8f", 0.226, 0.419, 0.4186], ["Al", "4e", 0, 0.428, 0.25], ["Al", "8f", 0.2432, 0.1578, 0.2505], ["C", "4c", 0.25, 0.25, 0], ["C", "8f", 0.0863, 0.2589, 0.5001]], "relaxed_in": "r²SCAN", "starting_structure": "a calculated one from the Open Quantum Materials Database"}, "ground_state": {"method": "r²SCAN", "program": "our DFT code", "energy_above_hull_meV_per_atom": 47, "magnetic_order": "none"}, "run_times": {"this_property": ["Our DFT code, r²SCAN single point with Bader charges (24 atoms, 225 k-points): 25 s on 16 vCPUs (AMD EPYC)."]}}